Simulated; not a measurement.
{"step": "TaF5* → TaF4* + F*", "covered_by": "Al*, 24 in the cell, or 17.2 a nm²", "face": "Al₃Ta(110)", "about": "Part of a network of reactions for the thermal atomic layer deposition of Al3Ta on itself. The slab was cut from the crystal at rev-vdW-DF2's lattice (a = 3.846, c = 8.550 Å), and is 8.1 Å thick, with its lowest 57% of atoms held and Al outermost. In rev-vdW-DF2 it had the lowest surface energy of 23 endings of 9 low-index faces that aren't polar, each in its smallest cell, at chemical potentials midway between those of the film's equilibria with its two neighbouring solids. In rev-vdW-DF2's tests of this slab with Cl, CO and an adatom, a finer k-mesh than the energies' moved an energy of adsorption by up to 0.01 eV (0.7%), a wider cell (where the site was the same) by 0.01 eV (0.6%), and more held layers by 0.04 eV (2.3%), where the percentages are of those energies' mean size.", "method": "Plane-wave PAW DFT in our DFT code. rev-vdW-DF2 made the structures and vibrations, from starts that learned potentials proposed, and r²SCAN+rVV10, optB88-vdW and RPBE are single points on those structures. optB88-vdW is close kin to rev-vdW-DF2, so their agreement shows little. RPBE has no dispersion, so it binds large fragments too weakly, to the slab and to each other. A star marks what is adsorbed. Energies are electronic, with no zero-point energy unless they say so. PET-MAD ran with D3 dispersion. The slab is Al66Ta18, with its lowest 48 atoms held, in a cell of 1.40 nm² by 27.5 Å, with a dipole correction. Its k-mesh is 2×2 shifted for structures and 3×3 for energies, which are extrapolated from a Gaussian smearing of 0.2 eV. Each energy had a search for lower electronic states. rev-vdW-DF2's also tested for a magnet, and the other methods have spin only where it found one. In a bond or a structure the slab's atoms are marked (s) and the layer's (l), and z is from the slab's highest atom under the layer alone. Atoms count as bonded within 1.22 times the sum of their covalent radii plus 0.1 Å, and hollows of different stacking aren't told apart. Wavenumbers are with the slab held still, so by the reduced mass the stretch of a bond to one of its atoms is too low, by up to about half where that atom is much the lighter. The layer is held still too, so the stretch of a heavy atom's bond to one of its light atoms can be several times too low. The layer serves as the surface. Its atoms stay near their places in the lowest arrangement found in which all touch the slab, and none of the slab's moves by over about 1.8 Å. Each energy is taken against that layer alone. Whatever the equation names is added to the whole layer. Whether such a layer would form, or last at a process's temperature, isn't tested here. Each reactant and product is at its lowest found, in a cell of its own with the whole layer.", "the_layer_alone_in_rev-vdW-DF2": {"copies_by_their_bonds": {"Al to 1 Al": 12, "Al to 5 Al": 6, "Al to 4 Al and 1 Ta": 6}, "contacts_of_bonding_length_between_copies": {"Al–Al": 72}}, "search": "The learned potential PET-MAD began 18 scans and 40 guesses with the bonds half made, and refined the lowest. DFT tried 3 of its lowest paths, and a lower one may exist. Moves between sites are taken to be faster than the step.", "known_errors": ["Against 15 barriers of small molecules on Ru, Rh, Ir and NiAl, derived from measurements (three are those of functionals that match molecular beams, one of them RPBE), the mean absolute error was 0.41 eV (46% of the mean size) in rev-vdW-DF2, 0.50 (55%) in r²SCAN+rVV10, 0.35 (39%) in optB88-vdW and 0.16 (18%) in RPBE. On average rev-vdW-DF2 put the 7 from the gas 0.56 eV (77%) too low, the 5 splittings on the surface 0.29 eV (31%) too low and the 3 recombinations 0.28 eV (22%) too high. In rev-vdW-DF2, 29 differences between them of over 0.2 eV (0.87 on average) were 58% off, and 86% had the right sign. So rev-vdW-DF2 missed our pass mark (0.2 eV and 25%, with differences under 50% off and 85% right in sign). RPBE met it. Trends between faces are barely tested. No measured case had a halogen, a precursor or a large ligand, or was on Mo or a silicide.", "In all 26 whole reactions that were checked against tabulated enthalpies (of metal halides, carbonyls and RuO₄), all four methods put the way from the gaseous precursor to the film too far uphill, by a mean 1.6 to 1.9 eV a molecule (47% to 57% of the mean size). Their spread doesn't show this error, and how it's shared among the steps is unknown.", "That check is of clean faces. Among spectators only two values were checked, water's binding among O on Ru and CO's barrier to burning among O on Rh (with 0.44 of a layer, against the measured 0.5), and the mean absolute error was 0.18 eV (20% of the mean size) in rev-vdW-DF2, 0.33 (37%) in r²SCAN+rVV10, 0.18 (21%) in optB88-vdW and 0.27 (30%) in RPBE. These are too few for a pass.", "A lower arrangement may exist. A fragment that is no step's reactant has seldom had such a start.", "Of 161 random states and tops on covered faces, a search twice as long from another seed found one lower by over 0.1 eV for 29 (18%), by 1.12 eV at most, and only a higher one for 25. It found one for 1 of the 2 that had none.", "In 14 random cases with no spin in the narrower cells, VASP's r²SCAN+rVV10 gave the saddles' heights over their two ends within 0.008 eV of this program's on average (1.0% of their mean size), and 0.04 eV at worst."], "outcome": "The top is a saddle that was converged on DFT's forces, with a negative curvature along its mode. DFT relaxations from its two sides gave the structures before and after it. Those could stop at 0.05 eV/Å, so either may be a shelf and no true minimum.", "top_above_the_reactants_eV": {"covered": {"rev-vdW-DF2": 0.27, "r²SCAN+rVV10": 0.32, "optB88-vdW": 0.23, "RPBE": 0.45, "range": "0.22 eV, 69% of their mean size (0.09 eV without RPBE)"}, "clean": {"rev-vdW-DF2": 0.11, "r²SCAN+rVV10": 0.14, "optB88-vdW": 0.12, "RPBE": 0.07}}, "top_above_the_free_molecule_eV": {"covered": {"rev-vdW-DF2": -0.6, "r²SCAN+rVV10": -0.79, "optB88-vdW": -0.78, "RPBE": 0.56, "range": "1.35 eV, 198% of their mean size (0.19 eV without RPBE)", "signs": "differ, but only by RPBE's"}, "clean": {"rev-vdW-DF2": -2.1, "r²SCAN+rVV10": -2.43, "optB88-vdW": -2.22, "RPBE": -0.81}}, "rise_of_the_top_from_the_clean_face_eV": {"rev-vdW-DF2": 1.5, "r²SCAN+rVV10": 1.64, "optB88-vdW": 1.45, "RPBE": 1.37, "range": "0.27 eV, 18% of their mean size (0.19 eV without RPBE)", "signs": "agree"}, "rates": {"about": "By transition-state theory, at kT/h over the highest in free energy of the top and the two sides, with no tunnelling, diffusion or count of equivalent paths. Where two fragments meet, a constant is per site, and is to be multiplied by both coverages. The adsorbate's atoms vibrate harmonically on a rigid slab, with imaginary modes and those under 50 cm⁻¹ raised to that, which understates the entropy of what is loosely bound. They leave out the layer's own vibrations and the entropy of its arrangements. The products apart have no energy here, so no rise to them is counted.", "°C": [200, 300, 400], "forward": {"rev-vdW-DF2_zero_point_change_to_the_top_eV": -0.01, "rev-vdW-DF2_prefactor_over_the_top_at_300_°C_per_s": "1.8e+12", "log10_rate_constant_per_s": {"rev-vdW-DF2": [9.5, 10.0, 10.3], "r²SCAN+rVV10": [9.0, 9.6, 10.0], "optB88-vdW": [9.9, 10.3, 10.6], "RPBE": [7.6, 8.4, 9.0], "range": [2.3, 1.9, 1.6], "range_without_RPBE": [0.9, 0.7, 0.6]}}, "from_the_gas": {"about": "Of an ideal gas that is trapped at every collision, and then either leaves or takes this step, on 15 sites a nm².", "collisions_per_site_and_s_at_10_Pa": [4900.0, 4400.0, 4100.0], "log10_chance_per_collision": {"rev-vdW-DF2": [0.0, -0.2, -0.6], "r²SCAN+rVV10": [0.0, 0.0, 0.0], "optB88-vdW": [0.0, 0.0, -0.1], "RPBE": [-11.2, -10.0, -9.2], "range": [11.2, 10.0, 9.2], "range_without_RPBE": [0.0, 0.2, 0.6]}}}, "in_rev-vdW-DF2": {"apart": {"TaF5*": "Ta to 5 Al; F to 1 Al (×3)"}, "along_the_path": {"before": {"eV_against_the_top_on_the_structures_mesh": -0.15, "parting_Ta1–F5_Å": 2.21, "bonded": "Ta to 5 Al; F to 1 Al (×4)"}, "top": {"eV_against_the_top_on_the_structures_mesh": 0.0, "parting_Ta1–F5_Å": 2.66, "bonded": "Ta to 5 Al; F to 1 Al (×4)"}, "after": {"eV_against_the_top_on_the_structures_mesh": -0.18, "parting_Ta1–F5_Å": 3.19, "bonded": "Ta to 5 Al; F to 1 Al (×3); F to 2 Al"}}, "at_the_top": {"bonds_to_the_slab_Å": {"Ta1–Al(l)": [2.67, 2.91, 2.95, 3.02, 3.15], "F2–Al(l)": [1.94], "F3–Al(l)": [1.91], "F4–Al(l)": [1.85], "F5–Al(l)": [1.78]}, "own_bonds_Å": {"Ta1–F2": 2.03, "Ta1–F3": 2.06, "Ta1–F4": 2.11, "Ta1–F5": 2.66, "Ta1–F6": 1.89}, "bader_charge_e": -3.1, "bader_charges_e": {"Ta1": 0.99, "F2": -0.82, "F3": -0.84, "F4": -0.85, "F5": -0.93, "F6": -0.66}, "work_function_eV": {"the_layer_alone": 4.35, "with_it": 4.52}, "wavenumbers_cm-1": "80i 63 69 74 95 143 158 212 221 232 283 297 332 393 422 445 458 615", "structure_Å": "Ta1 0.00 0.00 4.46; F2 1.64 1.15 4.80; F3 1.46 -1.44 4.68; F4 -1.04 -1.82 4.68; F5 -0.32 2.64 4.30; F6 -1.64 0.58 5.20; Al(l) 1.66 1.99 3.05; Al(l) -1.30 -2.06 2.86; Al(l) -1.33 2.36 2.86; Al(l) 1.60 -2.00 2.86; Al(l) 0.09 0.13 1.80"}}, "notes": ["In RPBE the reactant lies above the free molecule at this structure, so barriers and rates from that state mean little there."], "run_times": ["a search for a fragment's layers with the learned potential PET-MAD (114 atoms): 2,377 s on 16 vCPUs (AMD EPYC).", "anneals by molecular dynamics, and relaxations with a learned potential, and not DFT (108 atoms): 143 s on one shared H100.", "relaxations with a learned potential, and not DFT (108 atoms): 1 s on one shared H100.", "rev-vdW-DF2 relaxation of a slab in our DFT code, 2 runs (108 atoms): 69 to 138 s each on 16 vCPUs (AMD EPYC, Intel Xeon).", "rev-vdW-DF2 single point on a slab in our DFT code, with a search for lower electronic states, 4 runs (108 to 114 atoms): 64 to 1,031 s each on 16 vCPUs (AMD EPYC, Intel Xeon).", "a search for a fragment's poses with the learned potential PET-MAD (114 atoms): 882 s on 16 vCPUs (AMD EPYC).", "a search for a step's saddles with the learned potential PET-MAD (114 atoms): 1,457 s on 16 vCPUs (Intel Xeon).", "rev-vdW-DF2 search for a saddle and its ends in our DFT code, with the learned potential PET-MAD choosing the steps (114 atoms): 2,476 s on 16 vCPUs (Intel Xeon).", "r²SCAN+rVV10 single point on a slab in our DFT code, with a search for lower electronic states, 2 runs (108 to 114 atoms): 146 to 184 s each on 16 vCPUs (AMD EPYC).", "optB88-vdW single point on a slab in our DFT code, with a search for lower electronic states, 2 runs (108 to 114 atoms): 52 to 74 s each on 16 vCPUs (AMD EPYC, Intel Xeon).", "RPBE single point on a slab in our DFT code, with a search for lower electronic states, 2 runs (108 to 114 atoms): 39 to 95 s each on 16 vCPUs (AMD EPYC, Intel Xeon).", "rev-vdW-DF2 force constants of an adsorbate by finite differences in our DFT code (114 atoms): 1,484 s on 16 vCPUs (Intel Xeon)."]}